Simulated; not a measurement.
{"formula": "FeIr3", "space_group": "C2/m", "property": "magnetic ground state among collinear orders", "method": {"name": "r²SCAN", "program": "dft", "known_error": "On metals of V to Ni other than oxides and halides in our tests, it told rightly whether a magnet has a net moment or is an antiferromagnet in 82 of 96, made strong magnets' net moments 14% too large on average, and gave moments to 13 of 22 that have no magnetic order. Its competing phases and elements may have used any of our builds. Put on one zero, their energies agreed within 0.13 meV per atom in nine of ten, but about one magnetic run in fifty ended in another state."}, "notes": ["The moments are spins alone, and a site's is that within a sphere whose radius is about 0.4 of its atom's shortest bond.", "A label such as Ir1 counts that element's sites, in the structure's order.", "The values with spin–orbit coupling rest on a further run, with no atom moved and the spins started along c. All the others leave it out.", "r²SCAN puts the magnetic metals Cr, Fe and Co too low in energy beside many of their compounds, so one that has been made can seem unstable, most of all where that element is among its competing phases.", "Plain r²SCAN's moments in the antiferromagnetic metals that we tested were about right where the measured ones are large, but 1 to 2 μB too high where those are about 2 μB or less. Plain r²SCAN also gives moments, small or large, to many metals that have no magnetic order."], "caution": "Some of these results are doubtful; see the notes after them.", "structure": {"cell": {"a": 8.915, "b": 2.712, "c": 4.642, "beta": 100.72}, "sites": [["Fe", "2a", 0, 0, 0], ["Ir", "2d", 0, 0.5, 0.5], ["Ir", "4i", 0.251, 0, 0.7518]], "relaxed_in": "r²SCAN", "starting_structure": "a calculated one from the Alexandria database"}, "values": {"magnetic_order": "antiferromagnetic", "kind_of_order_is_decided_in_this_method": true, "net_moment_μB_per_formula_unit": 0.0, "site_moments_μB": {"Fe": [3.19, -3.19], "Ir1": [0.06, -0.06], "Ir2": [0.05, -0.05]}, "with_spin_orbit": {"sizes_of_spin_moments_μB": {"Fe": 3.17}}, "without_it_on_the_same_k_points": {"sizes_of_spin_moments_μB": {"Fe": 3.19}}, "list_of_orders": [{"order": "the ground state's order (spins opposed in none of the Fe–Fe pairs at 2.72 Å, half at 4.64 Å and all at 4.66 Å)", "energy_meV_per_magnetic_atom": -110}, {"order": "spins opposed in none of the Fe–Fe pairs at 2.72 Å, none at 4.64 Å and all at 4.66 Å", "energy_meV_per_magnetic_atom": -93}, {"order": "spins opposed in none of the Fe–Fe pairs at 2.72 Å, all at 4.64 Å and all at 4.66 Å", "energy_meV_per_magnetic_atom": -65}, {"order": "spins opposed in all of the Fe–Fe pairs at 2.72 Å, half at 4.64 Å and none at 4.66 Å", "energy_meV_per_magnetic_atom": -42}, {"order": "parallel spins", "energy_meV_per_magnetic_atom": 0}]}, "ground_state": {"method": "r²SCAN", "program": "dft", "energy_above_hull_meV_per_atom": 17}, "notes_on_the_results": {"notes": ["By their coarse meshes of k-points, the list's energies can be several meV off.", "Spins are parallel out to 2.71 Å, and opposed in all of the Fe–Fe pairs at 4.64 Å and in half at 4.66 Å. The spins form (1 0 −1) layers 2.2 Å apart, two up and two down.", "This is the lowest state found from 11 collinear starts. The list's distances and energies, per Fe, are from rougher runs with fewer k-points, on the structure relaxed from parallel spins. With the two compared states relaxed and with the full k-points, this state lies 117 meV per Fe below parallel spins. The list leaves out further states, from −27 up."]}}